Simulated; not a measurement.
{"formula": "Sr4MgAu", "space_group": "P2_1/m", "property": "plasma frequency and Fermi velocity", "method": {"name": "r²SCAN", "program": "The DFT code and BoltzTraP2 26.3.1", "known_error": "In our tests on 28 metals, its plasma frequencies missed the measured ones by 13% in the median and were mostly too high, most of all in the magnets Fe and FeSn, at 1.7 and 2.6 times the measured."}, "notes": ["BoltzTraP2 interpolated the bands from 2474 irreducible k-points. The sums over the Fermi surface are at 300 K, without spin–orbit coupling. The plasma frequency is Drude's, unscreened. All electrons are taken to have one mean free path λ, which isn't calculated. Correlations that make electrons heavier are left out.", "These are the figures of the magnetic order that is given, and can change much with that order."], "caution": "The crystal's structure or ground state is in some doubt; see the notes after the results.", "values": {"plasma_frequency_eV": 2.19, "rms_fermi_velocity_1e5_m_per_s": 3.02, "resistivity_times_mean_free_path_1e-16_ohm_m2": 33.6, "lowest_plasma_frequency_eV": 1.91, "highest_plasma_frequency_eV": 2.49, "resistivity_times_mean_free_path_along_best_axis_1e-16_ohm_m2": 25.8, "resistivity_times_mean_free_path_along_worst_axis_1e-16_ohm_m2": 41.9, "spin_polarisation_of_current_percent": -1}, "structure": {"cell": {"a": 6.389, "b": 8.218, "c": 9.465, "beta": 101.62}, "sites": [["Sr", "2e", 0.1192, 0.25, 0.0556], ["Sr", "2e", 0.7838, 0.25, 0.6376], ["Sr", "4f", 0.3403, 0.5145, 0.7611], ["Mg", "2e", 0.2212, 0.25, 0.4299], ["Au", "2e", 0.6111, 0.25, 0.9603]], "relaxed_in": "r²SCAN", "starting_structure": "a calculated one from the Alexandria database"}, "ground_state": {"method": "r²SCAN", "program": "dft", "energy_above_hull_meV_per_atom": 67, "magnetic_order": "ferromagnetic", "kind_of_order_is_decided_in_this_method": false}, "notes_on_the_results": {"notes": ["The plasma frequency is 2.49 eV along b, 2.13 at 24° from [101] and 1.91 along [10−1], with a root mean square of 2.19.", "The resistivity times λ is 25.8 × 10⁻¹⁶ Ω m² along b, 37.6 at 15° from the normal to the bc plane and 41.9 at 15° from c, with a harmonic mean of 33.6.", "The mean plasma frequency is 1.54 eV for the majority spin and 1.55 eV for the minority spin, which add in squares. In these sums the two spins have 0.42 and 0.39 states per eV and atom, with root-mean-square velocities of 2.95 and 3.10 × 10⁵ m/s. With one relaxation time, the current's spin polarisation is 1%, in favour of the minority spin.", "The remaining notes are on the crystal's structure and ground state.", "The magnetic order is undecided, since no order with opposed spins was tried. DFT often gives a metal weak moments that the real one lacks, so this one's may not be real."]}, "run_times": {"this_property": ["r²SCAN single point with band energies, 13 runs (12 atoms, 180 k-points, spin-polarised): from 81 s (bands at 52 k-points) to 2.5 min (bands at 320 k-points) on 16 vCPUs (AMD EPYC), summing to 26 min.", "BoltzTraP2, band interpolation and Boltzmann transport, 5 runs (12 atoms): from 3 s (17 bands, 52 irreducible k-points) to 30 s (18 bands, 2,474 irreducible k-points) on 4 vCPUs (Intel Xeon), summing to 47 s.", "Together these used 6.9 vCPU-hours."]}}